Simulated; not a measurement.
{"series": "Ions by the loss of F from the ethanes XCF2CF2X, in the gas", "what_changes": "the atom X", "about": "These values are gathered from the members' own records, and the series may have further members that aren't given here. A pair of members is compared in the methods that have both. The methods disagree on it if two put it in opposite orders, each by more than any stated margin, and it's otherwise too close to tell if one is within that margin. Signs are counted likewise. A percentage is null where the mean size is within the margin. Agreement between methods doesn't show that they're right.", "quantities": [{"quantity": "the threshold at 0 K of dissociative attachment, with the electron on what is lost, in eV"}, {"quantity": "the threshold at 0 K of dissociative ionisation, in eV", "methods_and_checks": ["A threshold is the least energy that an electron has to bring for the parts at rest, with no barrier or resonance calculated, and a negative one means that the step gives out energy. Single points in PySCF, in a triple-zeta basis with diffuse functions (quadruple zeta for CCSD(T)), on ωB97X-D3(BJ) structures, with a shared spin–orbit shift and, unless the value is vertical, zero-point energy. A member may never have been made. Each ion has the lowest form that any start reached. Other isomers weren't searched for, and may lie lower. The check that follows covers only the members that are marked as within it. On 16 measured thresholds of dissociative ionisation (of halomethanes, three hydrides and three carbonyls), ωB97M-V is off by a mean of 0.25 eV (2.1%), which passes the limit of 3% that was set beforehand, as do its trends."], "members": [{"member": "e⁻ + CHF2CHF2 → CHF2CHF⁺ + F + 2 e⁻", "note": "It's within the check.", "ωB97M-V": 14.26, "PBE0-D3(BJ)": 14.27, "r²SCAN-D4": 14.32, "B2GP-PLYP-D3(BJ)": 14.27, "CCSD(T)": 14.35}, {"member": "e⁻ + C2F6 → C2F5⁺ + F + 2 e⁻", "note": "It's within the check.", "ωB97M-V": 14.52, "PBE0-D3(BJ)": 14.48, "r²SCAN-D4": 14.51, "B2GP-PLYP-D3(BJ)": 14.52, "CCSD(T)": 14.63}, {"member": "e⁻ + CF2ClCF2Cl → CF2ClCFCl⁺ + F + 2 e⁻", "note": "It's within the check.", "ωB97M-V": 13.57, "PBE0-D3(BJ)": 13.45, "r²SCAN-D4": 13.46, "B2GP-PLYP-D3(BJ)": 13.51, "CCSD(T)": 13.66}, {"member": "e⁻ + CF2BrCF2Br → CF2BrCFBr⁺ + F + 2 e⁻", "note": "It's within the check.", "ωB97M-V": 13.34, "PBE0-D3(BJ)": 13.17, "r²SCAN-D4": 13.18, "B2GP-PLYP-D3(BJ)": 13.23, "CCSD(T)": 13.38}, {"member": "e⁻ + CF2ICF2I → CF2ICFI⁺ + F + 2 e⁻", "note": "It's within the check.", "ωB97M-V": 12.94, "PBE0-D3(BJ)": 12.71, "r²SCAN-D4": 12.71, "B2GP-PLYP-D3(BJ)": 12.75, "CCSD(T)": 12.9}], "agreement": {"margin": 0.05, "all methods": {"on_each_member's_sign": {"agree": 5, "disagree": 0}, "on_each_pair's_order": {"agree": 10, "disagree": 0}}, "PBE0-D3(BJ) against ωB97M-V": {"on_each_member's_sign": {"agree": 5, "disagree": 0}, "on_each_pair's_order": {"agree": 10, "disagree": 0}, "mean_difference": -0.11, "mean_absolute_difference_as_percent_of_the_mean_size": 0.8, "mean_absolute_difference_in_changes_between_members_as_percent_of_their_mean_size": 15.0}, "r²SCAN-D4 against ωB97M-V": {"on_each_member's_sign": {"agree": 5, "disagree": 0}, "on_each_pair's_order": {"agree": 10, "disagree": 0}, "mean_difference": -0.09, "mean_absolute_difference_as_percent_of_the_mean_size": 0.8, "mean_absolute_difference_in_changes_between_members_as_percent_of_their_mean_size": 17.9}, "B2GP-PLYP-D3(BJ) against ωB97M-V": {"on_each_member's_sign": {"agree": 5, "disagree": 0}, "on_each_pair's_order": {"agree": 10, "disagree": 0}, "mean_difference": -0.07, "mean_absolute_difference_as_percent_of_the_mean_size": 0.5, "mean_absolute_difference_in_changes_between_members_as_percent_of_their_mean_size": 12.5}, "CCSD(T) against ωB97M-V": {"on_each_member's_sign": {"agree": 5, "disagree": 0}, "on_each_pair's_order": {"agree": 10, "disagree": 0}, "mean_difference": 0.058, "mean_absolute_difference_as_percent_of_the_mean_size": 0.5, "mean_absolute_difference_in_changes_between_members_as_percent_of_their_mean_size": 8.6}}}, {"quantity": "the threshold at 0 K of dissociative attachment, with the electron on what remains, in eV"}]}